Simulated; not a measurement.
{"formula": "CaInSn2", "space_group": "P4/mmm", "property": "Mössbauer parameters", "of": {"nucleus": "119Sn"}, "method": {"name": "r²SCAN", "program": "dft", "known_error": "In our tests its isomer shifts missed 27 measured ones by 0.12 mm/s on average, and its splittings were typically a quarter off, and too large for tin(II)."}, "notes": ["The parameters are for atoms at rest. Velocities are for the γ ray of 23.87 keV. The splitting has the sign of eQVzz, for the excited level's tabulated quadrupole moment Q of −132 mb (Stone, IAEA, INDC(NDS)-0833, 2021).", "The isomer shift is against CaSnO₃ or SnO₂, from the density at the nucleus by a straight line that is fitted to the measured shifts of 27 sites. How well it ranks similar crystals hasn't been tested.", "Spin–orbit coupling is left out, which can move the gradients at and beside In and Sn. In our tests it moved some heavy elements' by next to nothing, and Bi's in Bi₂Se₃ by over half.", "The remaining notes are on the crystal's structure and ground state.", "r²SCAN puts grey tin, the reference for Sn, about 0.1 eV per atom too far below white tin, the metal (against the real difference in Mehl et al., arXiv:2010.07168). So a metal's formation energy can be about 0.1 eV too high for each Sn atom, as our fit to measured intermetallics also finds, with a wide scatter. That changes its energy above the hull only where elemental Sn is a competing phase."], "structure": {"cell": {"a": 4.791, "c": 4.589}, "sites": [["Ca", "1a", 0, 0, 0], ["In", "1c", 0.5, 0.5, 0], ["Sn", "2e", 0, 0.5, 0.5]], "relaxed_in": "r²SCAN", "starting_structure": "a calculated one from the Alexandria database"}, "values": {"sites": {"Sn": {"isomer_shift_mm_per_s": 2.53, "quadrupole_splitting_mm_per_s": -1.27, "Vzz_1e21_V_per_m2": 14.9, "asymmetry": 0.4, "Vzz_axis": "at right angles to c"}}}, "ground_state": {"method": "r²SCAN", "program": "dft", "energy_above_hull_meV_per_atom": 47, "magnetic_order": "none"}, "notes_on_the_results": {"notes": ["By Löwdin's projections, Sn's valence shell holds 1.52 s and 2.58 p electrons, of which the p orbital along the axis of Vzz holds 0.72 electrons, and the two across it 0.93 each on average. These counts move charge from anions to cations, so they compare only between sites with like neighbours, and to about 0.03 electron. In our tests such counts followed large changes of a gradient, but not always those of about 10%. In a few test crystals an s electron was worth about +3.6 mm/s of shift, and a p electron −0.4."]}, "run_times": {"this_property": ["r²SCAN single point with electric field gradients (4 atoms, 9,600 k-points): 15 s on 16 vCPUs (AMD EPYC).", "r²SCAN single point with electric field gradients (4 atoms, 3,718 k-points): 20 s on 4 vCPUs (AMD EPYC).", "r²SCAN single point (4 atoms, 1,960 k-points): 17 s on 4 vCPUs (AMD EPYC).", "Together these used 6.5 vCPU-minutes."]}}